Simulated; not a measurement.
{"material": "amorphous Hf₆₆Ba₂₂Al₁₂ oxide", "family": "amorphous high-κ oxides", "design": {"base": "Hf", "second": "Ba", "second_percent": 22, "third": "Al", "third_percent": 12, "fourth": null, "fourth_percent": 0, "nitrogen": 0}, "nominal_atomic_percent": {"Al": 4.41, "Ba": 8.09, "Hf": 24.26, "O": 63.24}, "method": "One cell of this glass, which learned potentials quenched from the melt and DFT then relaxed. One cell's values scatter about the glass's. Springs kept the hot anions from pairing. So fast a quench leaves more disorder than a real glass has, and the composition may really crystallise or unmix. VASP then calculated the cells in r²SCAN+rVV10 at one k-point, without spin. A cell counts as relaxed if no force is over 0.15 eV/Å. A learned potential proposes how the ions follow a strain or a field, and directions in which it slides are pinned. That can leave one cell's modulus a fifth too high. The moduli are Voigt's averages, an upper bound. Neighbours are counted within 1.32 times the cation's usual distance to its three nearest anions, and their means are over the cations. The mean bond length averages each kind of bond's median. The formation energy is from the elements' crystals and molecules, whose runs had their own cutoff and k-meshes, with no correction. The electrons' responses are plain r²SCAN's. The spectrum is of independent electrons on a finer mesh, with the empty bands raised by HSE06's shift. Tauc's line is fitted where α is 30,000 to 200,000 per cm, and no gap is given where it ends well below the cells' lowest transitions. The index is at 633 nm, from ε∞ in a finite field, with that spectrum's dispersion.", "check_against_measurements": {"summary": "Against measurements on dense films and bulk glasses of oxides and oxynitrides, this method's mean error, and its root-mean-square error in a change, were: density 1% low and 5% (45 cases); Young's modulus 18% low and 21% (29 cases); index 1% high and 3% (34 cases); dielectric constant κ 3% low and 37% (76 cases); Tauc gap 13% low and 23% (31 cases, and 1 with no value). Over amorphous materials of all sorts, they were 1% high and 2% for 50 bond lengths, and 1% high and 13% for 53 coordination numbers. No formation energy or thermal conductivity was compared.", "properties": {"density": {"bar": "met", "least_change_taken_as_resolved": "12%"}, "Young's modulus": {"bar": "missed, with an error in a change of 21% (23% among films), against a bar of 11% and 64% for predicting no change", "least_change_taken_as_resolved": "26%"}, "refractive index": {"bar": "missed, with an error in a change of 4.1% among films, against a bar of 3.5% and 19% for predicting no change", "least_change_taken_as_resolved": "7%"}, "dielectric constant κ": {"bar": "missed, with an error in a change of 37% (45% among films), against a bar of 15% and 90% for predicting no change", "least_change_taken_as_resolved": "57%"}, "Tauc gap": {"bar": "missed, with an error in a change of 23%, against a bar of 9% and 39% for predicting no change", "least_change_taken_as_resolved": "26%"}, "mean bond length": {"bar": "missed, with an error in a change of 2.7% among films, against a bar of 2% and 22% for predicting no change", "least_change_taken_as_resolved": "4%"}, "mean coordination number": {"bar": "missed, with an error in a change of 13% (15% among films), against a bar of 10% and 69% for predicting no change", "least_change_taken_as_resolved": "17%"}}}, "atoms_in_the_cell": {"Al": 4, "Ba": 8, "Hf": 24, "O": 62}, "density_g_per_cm3": 7.474, "youngs_modulus_gpa": 77.088, "mean_coordination": 6.083, "mean_bond_length_angstrom": 2.28, "formation_energy_ev_per_atom": -3.563, "bulk_modulus_gpa": 68.903, "shear_modulus_gpa": 29.344, "failures": [], "structure_from_the_learned_potential": {"cubic_cell_side_angstrom": 11.319, "positions_angstrom": {"Al": [[9.366, 8.611, 2.825], [6.298, 0.854, 6.766], [1.997, 2.345, 7.11], [4.648, 1.426, 10.66]], "Ba": [[8.589, 5.159, 3.515], [3.427, 9.617, 4.285], [4.642, 2.693, 4.092], [0.04, 10.041, 8.264], [10.736, 3.75, 1.222], [10.0, 5.755, 8.263], [10.559, 0.677, 4.67], [5.543, 7.432, 8.959]], "Hf": [[7.747, 9.654, 6.888], [3.579, 6.61, 0.772], [3.168, 3.329, 0.926], [0.249, 4.135, 4.9], [6.867, 4.004, 7.632], [4.171, 9.838, 0.208], [3.754, 11.068, 8.309], [7.399, 5.118, 0.073], [10.9, 7.958, 5.488], [3.263, 4.643, 9.482], [7.021, 1.707, 1.141], [0.861, 8.474, 0.38], [6.896, 10.825, 9.792], [6.077, 7.663, 2.364], [9.015, 2.309, 9.279], [2.324, 7.604, 6.908], [3.806, 4.825, 6.452], [9.993, 11.095, 0.713], [1.77, 0.484, 1.186], [6.156, 6.756, 5.727], [7.225, 10.874, 3.498], [0.613, 2.147, 9.618], [2.248, 6.149, 3.446], [8.968, 7.888, 11.259]], "O": [[8.4, 0.308, 1.864], [4.909, 9.83, 9.57], [7.697, 1.278, 10.517], [10.08, 7.379, 3.756], [6.196, 8.628, 6.388], [8.943, 9.917, 3.879], [0.432, 7.558, 7.381], [2.027, 0.895, 8.192], [0.336, 9.779, 5.559], [4.054, 7.284, 2.836], [7.363, 5.88, 7.058], [2.814, 1.86, 2.271], [6.305, 2.523, 6.449], [10.633, 5.617, 5.76], [10.844, 7.741, 10.433], [0.056, 0.4, 2.162], [10.434, 9.004, 1.452], [5.739, 11.28, 0.274], [0.686, 5.0, 3.104], [2.727, 5.965, 7.983], [1.438, 2.318, 0.178], [3.449, 4.878, 2.186], [6.323, 5.815, 1.593], [8.685, 9.958, 10.846], [4.934, 4.615, 8.18], [7.019, 7.098, 4.055], [0.651, 10.448, 11.163], [8.735, 3.265, 7.569], [9.134, 5.892, 0.759], [1.726, 7.557, 4.898], [9.355, 8.59, 6.654], [7.687, 6.81, 10.218], [0.802, 2.43, 5.867], [2.263, 5.016, 11.209], [10.314, 1.39, 10.997], [7.546, 0.242, 7.942], [2.328, 4.881, 5.069], [5.778, 9.622, 3.102], [3.672, 2.876, 10.234], [10.512, 3.593, 9.786], [4.146, 6.981, 6.075], [7.205, 11.224, 5.484], [1.661, 7.142, 1.689], [7.96, 3.436, 1.186], [5.307, 0.967, 9.086], [2.808, 9.346, 7.68], [7.985, 8.253, 1.741], [10.186, 3.175, 3.899], [4.635, 5.674, 10.647], [6.429, 1.34, 3.06], [5.177, 8.12, 0.552], [3.499, 2.862, 6.459], [5.453, 4.843, 5.349], [7.409, 3.933, 9.657], [10.553, 1.214, 8.474], [5.124, 2.475, 0.795], [1.647, 3.487, 8.475], [4.706, 0.04, 6.631], [2.851, 10.174, 1.754], [2.779, 8.266, 10.937], [3.228, 0.268, 10.781], [7.428, 9.167, 8.762]]}}, "structure_relaxed_by_dft": {"cubic_cell_side_angstrom": 11.293, "positions_angstrom": {"Al": [[9.344, 8.608, 2.824], [6.256, 0.852, 6.764], [1.995, 2.34, 7.095], [4.641, 1.408, 10.638]], "Ba": [[8.541, 5.143, 3.485], [3.388, 9.651, 4.329], [4.613, 2.66, 4.09], [0.031, 9.989, 8.274], [10.677, 3.741, 1.208], [9.981, 5.748, 8.246], [10.481, 0.69, 4.697], [5.508, 7.429, 8.929]], "Hf": [[7.735, 9.653, 6.856], [3.623, 6.573, 0.777], [3.162, 3.311, 0.933], [0.249, 4.125, 4.868], [6.861, 4.001, 7.605], [4.164, 9.808, 0.224], [3.732, 11.039, 8.309], [7.289, 5.118, 0.054], [10.898, 7.948, 5.455], [3.271, 4.612, 9.452], [7.004, 1.703, 1.134], [0.878, 8.447, 0.395], [6.893, 10.791, 9.772], [6.064, 7.678, 2.375], [8.999, 2.3, 9.251], [2.324, 7.575, 6.902], [3.811, 4.814, 6.426], [9.97, 11.06, 0.694], [1.752, 0.475, 1.185], [6.154, 6.748, 5.711], [7.2, 10.861, 3.482], [0.616, 2.118, 9.593], [2.255, 6.136, 3.429], [8.954, 7.839, 11.244]], "O": [[8.374, 0.294, 1.85], [4.9, 9.806, 9.561], [7.694, 1.267, 10.5], [10.058, 7.358, 3.732], [6.179, 8.621, 6.363], [8.911, 9.895, 3.893], [0.431, 7.54, 7.357], [2.012, 0.895, 8.187], [0.39, 9.772, 5.508], [4.05, 7.268, 2.839], [7.359, 5.887, 7.051], [2.814, 1.833, 2.281], [6.283, 2.518, 6.435], [10.626, 5.624, 5.729], [10.836, 7.714, 10.412], [0.037, 0.392, 2.162], [10.42, 8.984, 1.452], [5.726, 11.27, 0.276], [0.706, 4.954, 3.069], [2.725, 5.938, 7.969], [1.429, 2.317, 0.19], [3.45, 4.855, 2.194], [6.264, 5.816, 1.62], [8.671, 9.925, 10.808], [4.931, 4.604, 8.161], [7.027, 7.113, 4.047], [0.643, 10.436, 11.12], [8.728, 3.267, 7.535], [9.056, 5.89, 0.769], [1.733, 7.537, 4.894], [9.369, 8.625, 6.631], [7.65, 6.795, 10.184], [0.809, 2.422, 5.842], [2.306, 5.036, 11.174], [10.298, 1.394, 10.956], [7.524, 0.248, 7.927], [2.317, 4.872, 5.067], [5.721, 9.633, 3.074], [3.655, 2.843, 10.213], [10.499, 3.585, 9.746], [4.148, 6.958, 6.075], [7.16, 11.21, 5.471], [1.667, 7.115, 1.689], [7.912, 3.453, 1.162], [5.297, 0.959, 9.059], [2.8, 9.319, 7.688], [7.964, 8.267, 1.741], [10.135, 3.168, 3.887], [4.718, 5.598, 10.653], [6.437, 1.367, 3.066], [5.186, 8.1, 0.543], [3.501, 2.847, 6.448], [5.464, 4.834, 5.318], [7.383, 3.908, 9.627], [10.528, 1.196, 8.44], [5.106, 2.469, 0.796], [1.657, 3.481, 8.459], [4.665, 0.033, 6.61], [2.812, 10.121, 1.751], [2.794, 8.235, 10.915], [3.217, 0.256, 10.762], [7.412, 9.14, 8.724]]}}, "run_times": ["melt and quench on the learned potential PET-MAD-S 1.6 (with VASP's single points, to correct its pressure), 6 runs (98 to 103 atoms): 6,287 to 7,552 s each on 4 vCPUs (AMD EPYC).", "r²SCAN+rVV10 relaxation in VASP, 6 runs (98 to 103 atoms): 412 to 1,715 s each on 16 vCPUs (AMD EPYC, Intel Xeon).", "r²SCAN response to a field in VASP, 4 runs (98 to 103 atoms): 786 to 3,692 s each on 16 vCPUs (AMD EPYC, Intel Xeon).", "r²SCAN+rVV10 force constants in VASP, 4 runs (98 to 103 atoms): 591 to 1,245 s each on 16 vCPUs (Intel Xeon).", "r²SCAN+rVV10 elastic constants in VASP, 5 runs (98 to 103 atoms): 779 to 2,146 s each on 16 vCPUs (AMD EPYC, Intel Xeon).", "HSE06 levels in VASP, 4 runs (98 to 103 atoms): 287 to 477 s each on 16 vCPUs (AMD EPYC, Intel Xeon).", "r²SCAN optical spectrum in VASP, 4 runs (98 to 103 atoms): 766 to 1,130 s each on 16 vCPUs (AMD EPYC).", "r²SCAN+rVV10 elastic constants in VASP, with no result: 1,527 s on 16 vCPUs (Intel Xeon)."]}